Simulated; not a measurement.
{"formula": "Y5Pt2Au", "space_group": "I4/mcm", "property": "orbital make-up of the electronic states", "method": {"name": "r²SCAN, with Löwdin's projections of the states", "program": "our DFT code", "known_error": "In our tests on 61 crystals, our DFT code and VASP agreed within 0.05 eV on a centre and 1 point on a share nine times in ten, but another choice of orbitals often changes a share by 10 to 60% of itself, and typically moves a centre by 0.1 eV, or by 0.3 for an early metal's d and 0.7 for a metal's p."}, "notes": ["Our DFT code projects the states on free atoms' orbitals, made orthogonal by Löwdin's method, and our own script averages over energy, so counts and shares are approximate.", "A shell's centre is the mean energy of the middle 80% of its filled states, over all its element's atoms, and its marks are the means around their 10% and 90% points. Its count includes its share of the bonds, so a formally empty shell has one too.", "Energies are from the Fermi level, and states are counted down to −12 eV, or −17 for Y 4d. A shell may have gaps between its marks, so its centre is a mean and needn't be a level. Weight in a distant band can pull a mark far out, and the centre too.", "Densities of states are of both spins, and are converged to about 5%, except beside narrow peaks and in dips. Those at the Fermi level are averaged over about 0.1 eV, so beside a steep edge they take in its tail.", "The rest of the states lies in shells that aren't named, such as most elements' outer s, or in no orbital, as between the atoms. Most metals' empty p shells aren't projected on, so their neighbours' counts and shares take in part of that weight.", "The d shell of Y is wide enough to take in part of the neighbours' states, so its weight in the filled states and at the Fermi level can be too high.", "These states are calculated without spin–orbit coupling, which would split Au 5d and Pt 5d."], "caution": "The crystal's structure or ground state is in some doubt; see the notes after the results.", "values": {"filled_shells": {"Y 4d": {"electrons_per_atom": 2.0, "centre_eV": -2.15, "lower_mark_eV": -4.8, "upper_mark_eV": -0.2}, "Pt 5d": {"electrons_per_atom": 8.9, "centre_eV": -3.84, "lower_mark_eV": -4.6, "upper_mark_eV": -3.0}, "Au 5d": {"electrons_per_atom": 9.6, "centre_eV": -4.83, "lower_mark_eV": -5.0, "upper_mark_eV": -4.3}}, "states_at_the_fermi_level_per_eV_per_atom": 0.86, "mean_states_per_eV_per_atom_in_ranges_from_the_fermi_level": {"−1.5 to 0 eV": 0.61, "−0.3 to 0 eV": 0.83, "0 to 0.3 eV": 0.98, "0 to 1.5 eV": 1.1}, "shares_at_the_fermi_level_percent": {"Y 4d": 75, "Pt 5d": 4, "Au 5d": 1, "the rest": 20}, "states_at_the_fermi_level_per_eV_per_atom_of_its_element": {"Y 4d": 1.02, "Pt 5d": 0.13, "Au 5d": 0.089}}, "structure": {"cell": {"a": 7.766, "c": 13.163}, "sites": [["Y", "4c", 0, 0, 0], ["Y", "16l", 0.1616, 0.6616, 0.1412], ["Pt", "8h", 0.3638, 0.8638, 0], ["Au", "4a", 0, 0, 0.25]], "relaxed_in": "r²SCAN", "starting_structure": "a calculated one from the Alexandria database"}, "ground_state": {"method": "r²SCAN", "program": "our DFT code", "energy_above_hull_meV_per_atom": 25, "magnetic_order": "ferromagnetic", "kind_of_order_is_decided_in_this_method": false}, "notes_on_the_results": {"notes": ["Within 1.5 eV of the Fermi level the density of states, per eV and atom and averaged over about 0.1 eV, is highest (1.34) at the upper end of that range. Within 1.5 eV of the Fermi level it is lowest (0.34) at −1.10 eV.", "The remaining notes are on the crystal's structure and ground state.", "The magnetic order is undecided, since a rougher run with opposed spins, which are slight within the atomic spheres, ended near or below parallel spins and wasn't followed up. DFT often gives a metal weak moments that the real one lacks, so this one's may not be real."]}, "run_times": {"this_property": ["Our DFT code, r²SCAN single point with density of states, 2 runs (16 atoms, 10×10×10 k-mesh for the density of states, spin-polarised): 86 s (8×8×8 k-mesh) and 90 s (6×6×6 k-mesh) on 16 vCPUs (AMD EPYC)."]}}